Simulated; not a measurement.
{"formula": "La2TiS5", "space_group": "Pnma", "property": "band gap", "method": {"name": "HSE06, without phonons or spin–orbit coupling, but for the values that name the coupling", "program": "dft", "known_error": "In our tests on 150 semiconductors to which it gave 1 to 4 eV, HSE06 missed the measured gap by 0.3 eV on average, and was up to about 1 eV too narrow in ionic ones."}, "values": {"band_gap_eV": 1.64, "gap_type": "direct", "valence_top_at": "Γ", "conduction_bottom_at": "Γ", "least_direct_gap_eV": 1.64, "band_gap_with_spin_orbit_eV": 1.63}, "structure": {"cell": {"a": 11.31, "b": 8.161, "c": 7.338}, "sites": [["La", "8d", 0.1696, 0.0017, 0.0733], ["Ti", "4c", 0.0096, 0.25, 0.5744], ["S", "4c", 0.0077, 0.25, 0.933], ["S", "4c", 0.1907, 0.25, 0.3771], ["S", "4c", 0.2988, 0.25, 0.859], ["S", "8d", 0.0633, 0.5304, 0.6775]], "relaxed_in": "r²SCAN", "starting_structure": "a calculated one from the Alexandria database"}, "ground_state": {"method": "r²SCAN", "program": "dft", "energy_above_hull_meV_per_atom": 17, "band_gap_eV": 1.04, "magnetic_order": "none"}, "notes_on_the_results": {"notes": ["The gap with spin–orbit coupling is HSE06's, less the 0.01 eV that the coupling takes from the gap in r²SCAN on this structure."]}, "run_times": {"this_property": ["HSE06 single point with band energies (32 atoms, 24 k-points, bands at 4 k-points): 49 s on 32 vCPUs (AMD EPYC).", "r²SCAN+SOC single point with band energies (32 atoms, 18 k-points, with a search for the band edges over many further k-points): 90 s on 16 vCPUs (AMD EPYC).", "Together these used 50 vCPU-minutes.", "Of these, the runs added for a study of the band edges with spin–orbit coupling (methods run: r²SCAN+SOC) used 24 vCPU-minutes.", "A calculation may also rest on runs that weren't added for it."]}}